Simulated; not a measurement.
{"formula": "NiRhIr4", "space_group": "P4/mmm", "property": "magnetic ground state among collinear orders", "method": {"name": "r²SCAN", "program": "dft", "known_error": "On metals of V to Ni other than oxides and halides in our tests, it told rightly whether a magnet has a net moment or is an antiferromagnet in 82 of 96, made strong magnets' net moments 14% too large on average, and gave moments to 13 of 22 that have no magnetic order. Its competing phases and elements may have used any of our builds. Put on one zero, their energies agreed within 0.13 meV per atom in nine of ten, but about one magnetic run in fifty ended in another state."}, "notes": ["The values leave out spin–orbit coupling."], "values": {"magnetic_order": "none", "kind_of_order_is_decided_in_this_method": true, "net_moment_μB_per_formula_unit": 0.0}, "structure": {"cell": {"a": 2.701, "c": 11.131}, "sites": [["Ni", "1a", 0, 0, 0], ["Rh", "1d", 0.5, 0.5, 0.5], ["Ir", "2g", 0, 0, 0.3258], ["Ir", "2h", 0.5, 0.5, 0.157]], "relaxed_in": "r²SCAN", "starting_structure": "a calculated one from the Alexandria database"}, "ground_state": {"method": "r²SCAN", "program": "dft", "energy_above_hull_meV_per_atom": 30}, "notes_on_the_results": {"notes": ["No lower state came from starting with parallel or opposed spins."]}}